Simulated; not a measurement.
{"formula": "CeFe2F8", "space_group": "Cm", "property": "band gap", "method": {"name": "HSE06, without phonons or spin–orbit coupling", "program": "dft", "known_error": "In our tests on 44 magnetic insulators of 3d metals, HSE06 missed the measured gap, mostly an edge of absorption, by 0.7 eV on average, and was usually too wide."}, "notes": ["The least direct gap is taken within one spin.", "HSE06's band edges were sought on its k-mesh, at points where the ground state's bands lie at or near their edges, and where its own levels pointed to a narrower gap. So a place that symmetry doesn't fix is usually taken from those bands, and is only rough.", "HSE06 can hold up moments and open a false gap in a compound that is really a metal, as many with one d electron or a mixed valence are.", "Coordinates of k are in the reciprocal axes of the conventional cell.", "The remaining notes are on the crystal's structure and ground state.", "The crystal's structure is within 0.1 Å of space group Fmm2.", "r²SCAN+U can choose the wrong magnetic order, or give one to a crystal that really has none.", "With a U, an order of the d orbitals can distort a crystal far more than it really does."], "values": {"band_gap_eV": 1.28, "gap_type": "between opposite spins", "valence_top_at": "Γ", "conduction_bottom_at": "zone-boundary point k = (1, 0, −0.5)", "least_direct_gap_eV": 1.66, "least_direct_gap_at": "near k = (0.64, 0, −0.81)", "sizes_of_the_largest_moments_within_atomic_spheres_μB": {"Fe": 4.1, "Ce": 0.92}}, "structure": {"cell": {"a": 6.982, "b": 7.004, "c": 6.85, "beta": 120.47}, "sites": [["Ce", "2a", 0, 0, 0], ["Fe", "2a", 0.3085, 0, 0.6179], ["Fe", "2a", 0.6888, 0, 0.379], ["F", "2a", 0.0306, 0, 0.6338], ["F", "2a", 0.3659, 0, 0.1478], ["F", "2a", 0.6037, 0, 0.6301], ["F", "2a", 0.7825, 0, 0.1526], ["F", "4b", 0.186, 0.1893, 0.3725], ["F", "4b", 0.4187, 0.2028, 0.8329]], "relaxed_in": "r²SCAN+U (U = 1 eV on Ce and 2.5 eV on Fe)", "starting_structure": "a calculated one from the Open Quantum Materials Database"}, "ground_state": {"method": "r²SCAN+U", "program": "dft", "energy_above_hull_meV_per_atom": 53, "band_gap_eV": 0.31, "magnetic_order": "ferrimagnetic"}, "notes_on_the_results": {"notes": ["The valence top is in the spin of the negative moments, and the conduction bottom in the other.", "The remaining notes are on the crystal's structure and ground state.", "The crystal's relaxation began in space group I-4 with 11 atoms in the primitive cell, and didn't keep that symmetry."]}, "run_times": {"this_property": ["HSE06 single point with band energies (11 atoms, 54 k-points, bands at 13 k-points, spin-polarised): 5.4 min on 16 vCPUs (Intel Xeon)."]}}